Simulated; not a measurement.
{"formula": "ScMgAuZn", "space_group": "F-43m", "property": "orbital make-up of the electronic states", "method": {"name": "r²SCAN, with Löwdin's projections of the states", "program": "our DFT code", "known_error": "In our tests on 61 crystals, our DFT code and VASP agreed within 0.05 eV on a centre and 1 point on a share nine times in ten, but another choice of orbitals often changes a share by 10 to 60% of itself, and typically moves a centre by 0.1 eV, or by 0.3 for an early metal's d and 0.7 for a metal's p."}, "notes": ["Our DFT code projects the states on free atoms' orbitals, made orthogonal by Löwdin's method, and our own script averages over energy, so counts and shares are approximate.", "A shell's centre is the mean energy of the middle 80% of its filled states, over all its element's atoms, and its marks are the means around their 10% and 90% points. Its count includes its share of the bonds, so a formally empty shell has one too.", "In our tests against measurement (in arXiv:1505.05245 and arXiv:2007.11150), r²SCAN put the d states of Zn and Cd 1.6 to 3.2 eV too high.", "Energies are from the Fermi level, and states are counted down to −12 eV, or −17 for Sc 3d and Zn 3d. A shell may have gaps between its marks, so its centre is a mean and needn't be a level. Weight in a distant band can pull a mark far out, and the centre too.", "Densities of states are of both spins, and are converged to about 5%, except beside narrow peaks and in dips. Those at the Fermi level are averaged over about 0.1 eV, so beside a steep edge they take in its tail.", "The rest of the states lies in shells that aren't named, such as most elements' outer s, or in no orbital, as between the atoms. Most metals' empty p shells aren't projected on, so their neighbours' counts and shares take in part of that weight.", "The d shell of Sc is wide enough to take in part of the neighbours' states, so its weight in the filled states and at the Fermi level can be too high.", "These states are calculated without spin–orbit coupling, which would split Au 5d."], "values": {"filled_shells": {"Sc 3d": {"electrons_per_atom": 2.3, "centre_eV": -1.88, "lower_mark_eV": -5.5, "upper_mark_eV": -0.2}, "Au 5d": {"electrons_per_atom": 9.7, "centre_eV": -5.11, "lower_mark_eV": -5.7, "upper_mark_eV": -4.4}, "Zn 3d": {"electrons_per_atom": 10.0, "centre_eV": -7.47, "lower_mark_eV": -7.6, "upper_mark_eV": -7.4}}, "states_at_the_fermi_level_per_eV_per_atom": 0.52, "mean_states_per_eV_per_atom_in_ranges_from_the_fermi_level": {"−1.5 to 0 eV": 0.49, "−0.3 to 0 eV": 0.53, "0 to 0.3 eV": 0.38, "0 to 1.5 eV": 0.34}, "shares_at_the_fermi_level_percent": {"Sc 3d": 59, "Au 5d": 4, "Zn 3d": 1, "the rest": 37}, "states_at_the_fermi_level_per_eV_per_atom_of_its_element": {"Sc 3d": 1.21, "Au 5d": 0.084, "Zn 3d": 0.012}}, "structure": {"cell": {"a": 6.588}, "sites": [["Sc", "4a", 0, 0, 0], ["Mg", "4b", 0.5, 0.5, 0.5], ["Au", "4c", 0.25, 0.25, 0.25], ["Zn", "4d", 0.75, 0.75, 0.75]], "relaxed_in": "r²SCAN", "starting_structure": "a calculated one from the Alexandria database"}, "ground_state": {"method": "r²SCAN", "program": "our DFT code", "energy_above_hull_meV_per_atom": 0, "magnetic_order": "none"}, "notes_on_the_results": {"notes": ["Within 1.5 eV of the Fermi level the density of states, per eV and atom and averaged over about 0.1 eV, is highest (0.57) at −0.75 eV. It stays above half of that from −1.58 to +0.28 eV, which reaches beyond those 1.5 eV. Within 1.5 eV of the Fermi level it is lowest (0.23) at +0.45 eV."]}, "run_times": {"this_property": ["Our DFT code, r²SCAN single point with density of states (4 atoms, 9×9×9 k-mesh, 17×17×17 k-mesh for the density of states): 8 s on 4 vCPUs (AMD EPYC)."]}}